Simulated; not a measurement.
{"formula": "Ca5Ge3F", "space_group": "I4/mcm", "property": "electric field gradients and quadrupole couplings", "method": {"name": "r²SCAN", "program": "dft", "known_error": "In our tests on 74 crystals, none a known magnet or with a U, 83 quadrupole couplings lay typically 10% from the measured ones, but small ones can be far off, and in four salts with nearly degenerate d orbitals Fe's Mössbauer splittings were mostly 1.6 to 3 times too large."}, "notes": ["The gradients are for atoms at rest. Vzz is the tensor's principal value of largest size. A coupling is the size of eQVzz/h, for the isotope's tabulated quadrupole moment Q (Stone, IAEA, INDC(NDS)-0833, 2021). A site's number counts its element's sites in the structure's order.", "The gradients are those of the magnetic state, whose order, uneven filling of the orbitals or slight distortion can give a site a gradient or an asymmetry that the structure's symmetry forbids. Where it makes a site's atoms differ, the largest is given. An NQR line leaves out the hyperfine field of that order, which would split it."], "caution": "Some of these results are doubtful; see the notes after them.", "values": {"sites": {"Ca1": {"Vzz_1e21_V_per_m2": 2.65, "asymmetry": 0.0, "Vzz_axis": "along c", "isotope": "43Ca", "quadrupole_coupling_size_MHz": 2.62, "highest_NQR_line_MHz": 0.561}, "Ca2": {"Vzz_1e21_V_per_m2": 0.59, "asymmetry": 0.6, "Vzz_axis": "at 75° to its shortest bond (to F)", "isotope": "43Ca", "quadrupole_coupling_size_MHz": 0.583, "highest_NQR_line_MHz": 0.12}, "Ge1": {"Vzz_1e21_V_per_m2": 7.01, "asymmetry": 0.0, "isotope": "73Ge", "quadrupole_coupling_size_MHz": 33.2, "highest_NQR_line_MHz": 5.54}, "Ge2": {"Vzz_1e21_V_per_m2": 8.22, "asymmetry": 0.61, "isotope": "73Ge", "quadrupole_coupling_size_MHz": 38.9, "highest_NQR_line_MHz": 6.29}, "F": {"Vzz_1e21_V_per_m2": 0.85, "asymmetry": 0.0}}}, "structure": {"cell": {"a": 7.692, "c": 14.617}, "sites": [["Ca", "4c", 0, 0, 0], ["Ca", "16l", 0.1652, 0.6652, 0.1498], ["Ge", "4a", 0, 0, 0.25], ["Ge", "8h", 0.3833, 0.8833, 0], ["F", "4b", 0, 0.5, 0.25]], "relaxed_in": "r²SCAN", "starting_structure": "a calculated one from the Alexandria database"}, "ground_state": {"method": "r²SCAN", "program": "dft", "energy_above_hull_meV_per_atom": 0, "magnetic_order": "ferromagnetic"}, "notes_on_the_results": {"notes": ["At Ge1, Ge2 and F, a coarser mesh of k-points may change the gradient by up to a quarter, or by 0.04 × 10²¹ V/m² where it is small.", "The remaining notes are on the crystal's structure and ground state.", "DFT often gives a metal weak moments that the real one lacks, so this one's may not be real."]}, "run_times": {"this_property": ["r²SCAN single point with electric field gradients, 2 runs (18 atoms, spin-polarised): 40 s (200 k-points) and 75 s (432 k-points) on 16 vCPUs (AMD EPYC)."]}}